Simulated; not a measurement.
{"formula": "ScPS4", "space_group": "P-1", "property": "spin–orbit splittings at the band edges", "method": {"name": "r²SCAN with spin–orbit coupling", "program": "dft", "known_error": "In our tests on 11 semiconductors with no atom heavier than tellurium, r²SCAN's split-off energies were typically 5% under the measured ones (in Carrier and Wei, arXiv:cond-mat/0403409), while its gaps are usually too narrow, and its spin splittings have had only one test against measurement (Sakano et al., arXiv:1205.3005)."}, "notes": ["The bands, and so the gap, were made self-consistent with spin–orbit coupling, with no atom moved.", "The crystal has an inversion, which with time reversal keeps every level twofold, so no band's spins are split.", "Coordinates of k are in the reciprocal axes of the conventional cell.", "The remaining notes are on the crystal's structure and ground state.", "The gap in r²SCAN+rVV10 is typically 20 to 30% too narrow, by our tests."], "values": {"r²SCAN_gap_without_the_coupling_eV": 2.01, "r²SCAN_gap_with_the_coupling_eV": 2.01, "valence_top_at": "near k = (−0.34, 0.08, 0.15)", "conduction_bottom_at": "near k = (0.08, 0.03, 0.28)", "valence_spin_splitting_meV": 0, "valence_spin_splitting_coefficient_α_eV_Å": 0, "conduction_spin_splitting_meV": 0, "conduction_spin_splitting_coefficient_α_eV_Å": 0}, "structure": {"cell": {"a": 6.199, "b": 6.452, "c": 6.679, "alpha": 85.72, "beta": 88.61, "gamma": 81.59}, "sites": [["Sc", "2i", 0.2056, 0.1967, 0.0648], ["P", "2i", 0.3095, 0.7653, 0.8086], ["S", "2i", 0.0835, 0.0285, 0.7451], ["S", "2i", 0.1161, 0.5366, 0.7827], ["S", "2i", 0.4031, 0.7817, 0.0998], ["S", "2i", 0.423, 0.2612, 0.3677]], "relaxed_in": "r²SCAN+rVV10", "starting_structure": "a calculated one from the Materials Project"}, "ground_state": {"method": "r²SCAN+rVV10", "program": "dft", "energy_above_hull_meV_per_atom": 0, "magnetic_order": "none"}, "notes_on_the_results": {"notes": ["Without the coupling, neither edge is a threefold level that lies clear of the other bands, so no split-off energy is given."]}, "run_times": {"this_property": ["r²SCAN single point (12 atoms, 36 k-points): 11 s on 4 vCPUs (Intel Xeon).", "r²SCAN single point (12 atoms, 150 k-points): 8 s on 16 vCPUs (Intel Xeon).", "r²SCAN single point with band energies, 2 runs (12 atoms, 36 k-points): 7 s (bands at 52 k-points) and 9 s (bands at 147 k-points) on 16 vCPUs (AMD EPYC).", "r²SCAN single point with band energies (12 atoms, 36 k-points, bands at 15 k-points): 15 s on 4 vCPUs (Intel Xeon).", "r²SCAN+SOC single point with band energies (12 atoms, 36 k-points, with a search for the band edges): 2.8 min on 16 vCPUs (AMD EPYC).", "Together these used 53 vCPU-minutes."]}}